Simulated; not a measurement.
{"formula": "Ti4CrAu3", "space_group": "P4/mmm", "property": "altermagnetism and spin splitting", "method": {"name": "r²SCAN", "program": "dft", "known_error": "Its classing of a given order agreed with a second analysis for all 137 antiferromagnets in our tests, so it is as sure as the calculated order and structure."}, "notes": ["The values leave out spin–orbit coupling.", "The remaining notes are on the crystal's structure and ground state.", "r²SCAN puts the magnetic metals Cr, Fe and Co too low in energy beside many of their compounds, so one that has been made can seem unstable, most of all where that element is among its competing phases.", "r²SCAN can give a metal moments that are too large, or that the real one lacks, and can choose the wrong order."], "caution": "The crystal's structure or ground state is in some doubt; see the notes after the results.", "structure": {"cell": {"a": 3.025, "c": 14.266}, "sites": [["Ti", "2g", 0, 0, 0.1054], ["Ti", "2g", 0, 0, 0.3678], ["Cr", "1c", 0.5, 0.5, 0], ["Au", "1d", 0.5, 0.5, 0.5], ["Au", "2h", 0.5, 0.5, 0.2312]], "relaxed_in": "r²SCAN", "starting_structure": "a calculated one from the Alexandria database"}, "values": {"is_altermagnet": false, "largest_spin_moment_within_a_sphere_μB": 1.63}, "ground_state": {"method": "r²SCAN", "program": "dft", "energy_above_hull_meV_per_atom": 67, "magnetic_order": "antiferromagnetic", "kind_of_order_is_decided_in_this_method": false}, "notes_on_the_results": {"notes": ["In the calculated order, spins are parallel out to 3.02 Å, and opposed in all of the Ti2–Ti2 pairs at 3.77 Å and in none of the Cr–Cr pairs at 4.28 Å. That leaves out the Ti atoms with smaller moments. An element's sites are numbered as they come in the structure. The real crystal's pattern can be another.", "It isn't an altermagnet, since a translation takes one spin's atoms to the other's, which makes the two spins' bands the same at every k-point. None of the orders that were searched is one.", "The remaining notes are on the crystal's structure and ground state.", "The magnetic order is undecided, since the lowest states are too close to rank with confidence."]}}